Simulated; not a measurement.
{"formula": "Sc6Ag5Bi", "space_group": "Immm", "property": "optical response and colour of a metal", "method": {"name": "r²SCAN", "program": "dft", "known_error": "In our tests on 21 metals, its reflectance near 633 nm missed the measured one by 4 percentage points in the median, but by 19 to 28 in copper, TiN and AuAl₂, and in an earlier test by 38 in VN."}, "notes": ["The spectrum is that of independent particles, without local fields or spin–orbit coupling. The free electrons' damping isn't calculated, but taken as 0.1 eV. The transitions between bands are smeared by 0.1 eV, and their lifetimes, which would smooth peaks and dips, are left out.", "A reflectance is a flat surface's at normal incidence, and the colour is that of its mirror reflection in daylight. They and ε are means over polarisations. The film is free-standing and has that mean ε, and the sunlight is AM1.5G. The sphere is far smaller than the wavelength, and a value for a range is a mean over photon energy.", "r²SCAN puts the filled d bands of Ag too high, so any transitions from them begin too low, in a true metal by some tenths of an eV.", "The lowest plasmon is taken as the first energy at which ε₁ rises through zero with an ε₂ under 2, or under 5 if that zero is sharp. The strongest peak of energy loss can lie far higher. Over 8 eV ε₁ often grazes zero, so the plasmon can be many eV wide, and another zero could have counted. Its energy hasn't been tested against measurement."], "structure": {"cell": {"a": 4.882, "b": 6.904, "c": 14.785}, "sites": [["Sc", "4g", 0, 0.2377, 0], ["Sc", "8l", 0, 0.2554, 0.3287], ["Ag", "2b", 0, 0.5, 0.5], ["Ag", "4i", 0, 0, 0.1656], ["Ag", "4j", 0.5, 0, 0.3261], ["Bi", "2c", 0.5, 0.5, 0]], "relaxed_in": "r²SCAN", "starting_structure": "a calculated one from the Alexandria database"}, "values": {"unscreened_plasma_energy_of_free_electrons_eV": 3.05, "least_unscreened_plasma_energy_over_polarisations_eV": 2.7, "polarisation_of_plasmon_and_onset": "along c", "lowest_plasmon_eV": 11.8, "interband_onset_eV": null, "reflectance_percent": {"450 nm": 40, "550 nm": 40, "633 nm": 43, "650 nm": 43}, "permittivity_at_633_nm": {"ε1": 0.97, "ε2": 11}, "interband_ε2": {"0.5 eV": 61, "0.75 eV": 25, "1 eV": 17, "1.25 eV": 17, "1.5 eV": 15, "2 eV": 11, "3 eV": 10, "5 eV": 5.7}, "colour_CIELAB": {"L*": 70, "a*": 1, "b*": 2, "C*": 2}, "sunlight_absorbed_by_an_opaque_piece_percent": 49, "daylight_through_a_10_nm_film_percent": 38, "width_of_hyperbolic_range_eV": 0.0, "absorption_of_a_small_sphere_in_water_um2_per_um3": {"400 to 700 nm": 19, "700 to 1350 nm": 9.3}, "mean_interband_ε2_from_800_to_2500_nm": 23}, "ground_state": {"method": "r²SCAN", "program": "dft", "energy_above_hull_meV_per_atom": 49, "magnetic_order": "none"}, "notes_on_the_results": {"notes": ["The free electrons' plasma energy is 3.05 eV (3.1 along a, 2.7 along b and 3.3 along c). The plasmon is given for light polarised along c, where the crystal conducts best. That polarisation's ε₁ first rises through zero at 1.89 eV, but with an ε₂ of 11 that is too damped to count as a plasmon. The lowest zero that is sharp, or has little loss, is the plasmon at 11.80 eV.", "Up to 8 eV, the mean ε₂ of the transitions between bands has a local peak of 9.4 at 6.3 eV. For light polarised along c, the ε₂ of the transitions between bands is already over 1 at 0.3 eV, the lowest energy that is looked at, so no onset is given. A clear window, in which it stays under 1 just above the plasmon, is looked for only where the plasmon lies under 5 eV.", "At 633 nm, depending on the polarisation, it reflects 38% along a, 47% along b and 43% along c, a contrast of 9 points.", "Between 0.5 and 5 eV, a small sphere of it in water absorbs with its most prominent peak at 4.92 eV, where its cross-section for each volume is 68 μm² per μm³ and ε is −0.26 + 5.5i for the polarisation that absorbs most. The sphere's plasmon needs ε₁ near −3.5 and a small ε₂.", "From 3.74 eV to 3.99 eV, ε₁ is negative for one polarisation and positive for another, and that is the widest of several such stretches. But to count as hyperbolic it has to be larger in size than ε₂ in both, and no such range is 0.05 eV wide. Within that stretch it comes nearest at 3.84 eV, where ε is 1.4 + 8.1i along a, −1.1 + 8.8i along b and 1.2 + 9.8i along c."]}, "run_times": {"this_property": ["r²SCAN single point with independent-particle optics (12 atoms, 243 k-points, 191 bands, k·p interpolation between the k-points): 2.0 min on 4 vCPUs (AMD EPYC)."]}}